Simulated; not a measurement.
{"formula": "RaOsF6", "space_group": "R-3m", "property": "magnetic ordering temperature, exchange couplings and magnons", "method": {"name": "r²SCAN fit to collinear orders' energies, with a classical Monte Carlo", "program": "The DFT code and UppASD 6.0.2", "known_error": "On insulators in our tests, it came within a quarter of the measured ordering temperature for 8 of 17, and was mostly too high."}, "notes": ["These values belong to the calculated collinear order, which may well not be the real one, and another order would have others.", "The couplings are from the energies of collinear orders, with the relaxed crystal held. 16 runs were made, in cells of up to 32 atoms. The k-meshes have 40 to 80 points.", "The model leaves out anisotropy, which can hold a collinear order against a small gain.", "The Curie–Weiss temperature is much rougher than an ordering temperature, and can have the wrong sign where couplings compete.", "A coupling's neighbours are the number of such pairs that an atom of its first site has, on average.", "With the same couplings, quantum spins S would have mean-field and Curie–Weiss temperatures (S + 1)/S times as large as these classical ones.", "The values leave out spin–orbit coupling.", "The remaining notes are on the crystal's structure and ground state.", "Nearly all the compounds of Ra from which the hull is built are copies of like elements' compounds, so a missing competing phase is likelier than usual.", "With spin–orbit coupling a gap in r²SCAN is usually too narrow, so it needn't be nearer the real one than the gap without.", "The magnetic orders were compared without spin–orbit coupling, which is strong on Os, and can change which is lowest.", "r²SCAN can choose the wrong magnetic order, or give one to a crystal that really has none."], "caution": "Some of these results are doubtful; see the notes after them.", "structure": {"cell": {"a": 7.683, "c": 7.318}, "sites": [["Ra", "3a", 0, 0, 0], ["Os", "3b", 0, 0, 0.5], ["F", "18h", 0.1184, 0.8816, 0.6568]], "relaxed_in": "r²SCAN", "starting_structure": "a guess, made by putting other elements into another crystal's structure, with its cell estimated from like compounds, by learned potentials and a fit to DFT's volumes"}, "values": {"curie_temperature_K": null, "mean_field_temperature_K": null, "curie_weiss_temperature_K": -0.44, "model_keeps_the_order": false, "magnon_bandwidth_meV": null, "mean_spins_with_what_they_induce_μB": {"Os": 2.0}, "chief_couplings": [{"pair": "Os–Os", "distance_Å": 5.06, "neighbours": 6, "J_meV": -0.01}, {"pair": "Os–Os", "distance_Å": 6.59, "neighbours": 6, "J_meV": -0.01}, {"pair": "Os–Os", "distance_Å": 7.32, "neighbours": 2, "J_meV": -0.02}, {"pair": "Os–Os", "distance_Å": 7.68, "neighbours": 6, "J_meV": 0.0}]}, "ground_state": {"method": "r²SCAN", "program": "dft", "energy_above_hull_meV_per_atom": 0, "magnetic_order": "ferromagnetic", "kind_of_order_is_decided_in_this_method": false}, "notes_on_the_results": {"notes": ["They are fitted to E = −Σ J e·e over pairs of unit vectors, so a positive J favours parallel spins. There are 5 couplings, out to 9.2 Å, which take in those of longer bonds. Of the couplings, 1 is too small to tell from none, and taken as none. The fit misses the energies by 0.00 meV per spin, where those energies span 0.10 meV per spin. One of the orders lies 0.10 meV per spin below the calculated order.", "All of one atom's couplings add up to: Os −0.12 meV.", "Cooled in UppASD, the model ends in another collinear order, 0.10 meV per spin below this order. In that state the Os–Os pairs at 5.06 Å that are parallel in this order have a mean cosine of −1.00, and the Os–Os pairs at 7.32 Å that are parallel in this order have a mean cosine of −1.00.", "In a classical Monte Carlo (UppASD) the cooled state orders at 0.21 K, against 0.30 K in mean field. Since that state isn't the collinear order that was calculated, neither of its temperatures is given as a value.", "The remaining notes are on the crystal's structure and ground state.", "The magnetic order is undecided, since the lowest states are too close to rank with confidence.", "The gap depends on the order: in r²SCAN and on the same k-points, another state, with opposed spins and no net moment, has a gap that is 0.07 eV wider.", "Without a U, the gap in r²SCAN of a compound with moments on an open d shell can be several times too narrow.", "By the formula's charges, its Os has four 5d electrons, and in an octahedron spin–orbit coupling usually leaves such an ion with no moment (J = 0). So the real crystal may well have no moments on Os, and no order of them. In our tests K₂OsBr₆ and Ba₂YIrO₆ kept their moments even with the coupling, though both are really non-magnetic (Warzanowski et al., doi:10.1103/PhysRevB.108.125120, 2023; and Hammerath et al., arXiv:1707.06027, 2017)."]}, "run_times": {"this_property": ["r²SCAN single point, 14 runs (spin-polarised): from 12 s (16 atoms, 75 k-points) to 70 s (32 atoms, 40 k-points) on 16 vCPUs, summing to 9.9 min.", "r²SCAN single point, 2 runs (16 atoms, 80 k-points, spin-polarised): 40 to 55 s each on 4 vCPUs (Intel Xeon).", "UppASD, classical Heisenberg Monte Carlo temperature scan with the model's ground state (1 spin and 10 couplings per cell, supercells of some thousands of spins): 33 s on 16 vCPUs (AMD EPYC).", "Together these used 2.9 vCPU-hours."]}}